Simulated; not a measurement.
{"formula": "CsLiIrF6", "space_group": "P312", "property": "effective masses", "method": {"name": "r²SCAN without spin–orbit coupling or phonons, as the bare bands' conductivity masses, averaged over each edge's carriers at 300 K", "program": "The DFT code and BoltzTraP2 26.3.1"}, "notes": ["A carrier's mass is the harmonic mean over directions.", "The distance to the next band is the least at one k-point, among the states within 0.1 eV of the edge.", "The masses are averaged over magnetic domains.", "A density-of-states mass is that of one band with both spins which would hold as many carriers.", "Spin–orbit coupling on its heavy atoms can change the masses markedly.", "The moments are held in their order, which a real crystal may have lost at 300 K. Another order, even of nearly the same energy, can halve or double a heavy mass.", "Values are capped at 50 mₑ. A heavier mass is only rough, and the interpolation's noise can make it far too light.", "The remaining notes are on the crystal's structure and ground state.", "The magnetic orders were compared without spin–orbit coupling, which is strong on Ir, and can change which is lowest.", "r²SCAN can choose the wrong magnetic order, or give one to a crystal that really has none."], "caution": "Some of these results are doubtful; see the notes after them.", "values": {"electron_mass_mₑ": 46, "electron_masses_by_direction_mₑ": {"in the ab plane": "over 50", "along c": 29}, "electron_density_of_states_mass_mₑ": 14, "effective_density_of_conduction_states_at_300_K_per_cm3": 1.3e+21, "conduction_bottom_at": "M", "distance_to_the_next_conduction_band_of_its_spin_eV": 2.78, "distance_to_the_conduction_bottom_of_the_other_spin_eV": 2.63, "hole_mass_mₑ": 40, "hole_masses_by_direction_mₑ": {"in the ab plane": 41, "along c": 39}, "hole_density_of_states_mass_mₑ": 14, "effective_density_of_valence_states_at_300_K_per_cm3": 1.3e+21, "valence_top_at": "M", "distance_to_the_next_valence_band_of_its_spin_eV": 0.01, "distance_to_the_valence_top_of_the_other_spin_eV": 0.26}, "structure": {"cell": {"a": 5.286, "c": 6.632}, "sites": [["Cs", "1a", 0, 0, 0], ["Li", "1d", "1/3", "2/3", 0.5], ["Ir", "1f", "2/3", "1/3", 0.5], ["F", "6l", 0.3735, 0.0151, 0.6632]], "relaxed_in": "r²SCAN", "starting_structure": "a calculated one from the Alexandria database"}, "ground_state": {"method": "r²SCAN", "program": "dft", "energy_above_hull_meV_per_atom": 38, "magnetic_order": "ferromagnetic", "kind_of_order_is_decided_in_this_method": false}, "notes_on_the_results": {"notes": ["Electrons, whose edge lies at M: 65 mₑ in the ab plane and 29.1 along c, with a harmonic mean of 46.1. Their density-of-states mass, that of one band with both spins which would hold as many carriers as all their valleys do, is 13.6 mₑ. At the edge's own wavevector, the next band of its spin lies 2.90 eV higher. Among the states within 0.1 eV of the edge, that vertical distance falls to about 2.78 eV. The other spin's edge lies about 2.63 eV higher.", "The gap of these bands, 0.58 eV, is well under HSE06's, 2.19, so their edges may be other states than the real ones, or have other shapes.", "The remaining notes are on the crystal's structure and ground state.", "The magnetic order is undecided, since the lowest states are too close to rank with confidence.", "A distortion to a lower symmetry strains the crystal by up to 1.9% and shifts atoms by up to 0.07 Å, which is averaged out in the structure that is given.", "Without a U, the gap in r²SCAN of a compound with moments on an open d shell can be several times too narrow."], "on_the_method": {"known_error": "We have no test on magnets or on bands as narrow as its electrons' and holes', whose masses depend strongly on the functional, and whose real carriers often hop as small polarons."}}, "run_times": {"this_property": ["r²SCAN single point with band energies, 4 runs (9 atoms, 240 k-points, spin-polarised): from 21 s (bands at 37 k-points) to 52 s (bands at 320 k-points) on 16 vCPUs, summing to 2.0 min.", "BoltzTraP2, band interpolation and Boltzmann transport (9 atoms, 5 bands, 112 irreducible k-points): 5 s on 4 vCPUs (Intel Xeon).", "Together these used 33 vCPU-minutes."]}}